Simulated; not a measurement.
{"formula": "HgGeS", "space_group": "P3m1", "property": "phonon spectrum", "method": {"name": "harmonic phonons by finite displacements in r²SCAN+rVV10", "program": "The DFT code for the forces and phonopy 4.13 for the interpolation, with our own scripts for the force constants and sums", "known_error": "In our tests of r²SCAN on insulators without moments, the highest optical frequency at Γ, without any longitudinal shift, was typically 1.3% from the measured one (91 crystals) and the entropy at 298 K 1.2% (62), with nine in ten within about 6 and 4%, but one soft polar mode was 30% too low."}, "notes": ["The force constants are from frozen waves at 8 distinct wavevectors, on a superlattice that is at least 13 Å across.", "The LO–TO splitting is from Born charges and ε∞ found by perturbation theory with r²SCAN.", "The optical frequencies at Γ are without the shift of the longitudinal modes.", "The sums over the modes are given whether or not the crystal survives to each temperature, and leave out anharmonicity and thermal expansion.", "An instability between the calculated wavevectors could be missed, as could a weak one to a uniform strain.", "The Debye temperature is that of a Debye spectrum with the same mean frequency, and can lie far from the usual one, which rests on the sound waves.", "The dispersion's lines are in the reciprocal axes of the conventional cell, and run from Γ up to the wave that doubles the primitive cell. A point with * is interpolated, which is least sure for the lowest branches, and can make a real mode imaginary. At ζ = 0 the longitudinal modes have their shift for that direction.", "The values leave out spin–orbit coupling.", "The remaining notes are on the crystal's structure and ground state.", "Without spin–orbit coupling, a narrow gap in r²SCAN+rVV10 of a compound of Sb, Te, Hg or Tl can be too wide as well as too narrow."], "caution": "Some of these results are doubtful; see the notes after them.", "values": {"has_imaginary_modes": null, "highest_frequency_cm-1": 386, "optical_frequencies_at_gamma_cm-1": [22, 22, 51, 247, 247, 378], "highest_longitudinal_frequency_at_gamma_cm-1": 386, "frequencies_at_zone_boundary_cm-1": {"A": [8, 8, 23, 23, 30, 53, 246, 246, 385], "L": [16, 24, 39, 85, 91, 129, 243, 296, 328], "M": [17, 28, 39, 89, 91, 124, 244, 294, 330]}, "dispersion_cm-1": {"(ζ, 0, 0)": {"ζ = 0": [0, 0, 0, 22, 22, 51, 247, 275, 378], "ζ = 1/8*": [10, 12, 20, 44, 46, 76, 246, 280, 365], "ζ = 1/4": [15, 23, 30, 46, 73, 122, 244, 286, 343], "ζ = 3/8*": [16, 29, 35, 71, 88, 131, 243, 290, 334], "ζ = 1/2": [17, 28, 39, 89, 91, 124, 244, 294, 330]}, "(ζ, ζ, 0)": {"ζ = 0": [0, 0, 0, 22, 22, 51, 247, 275, 378], "ζ = 1/6*": [8, 30, 30, 45, 95, 122, 249, 287, 334], "ζ = 1/4": [17, 30, 35, 69, 119, 129, 264, 290, 313], "ζ = 1/3*": [26, 30, 30, 85, 117, 137, 282, 286, 296], "ζ = 1/2": [17, 28, 39, 89, 91, 124, 244, 294, 330]}, "(0, 0, ζ)": {"ζ = 0": [0, 0, 0, 22, 22, 51, 247, 247, 386], "ζ = 1/8*": [3, 3, 12, 22, 22, 52, 247, 247, 386], "ζ = 1/4*": [6, 6, 21, 22, 22, 52, 247, 247, 386], "ζ = 3/8*": [7, 7, 23, 23, 28, 52, 246, 246, 385], "ζ = 1/2": [8, 8, 23, 23, 30, 53, 246, 246, 385]}}, "density_of_states": {"bin_width_cm-1": 20, "percent_of_modes": [12, 22, 6, 7, 6, 6, 8, 0, 0, 0, 0, 0, 9, 3, 10, 2, 6, 2, 1, 0]}, "mean_frequency_cm-1": 135, "mean_frequency_by_element_cm-1": {"Hg": 26, "Ge": 139, "S": 242}, "debye_temperature_of_the_mean_frequency_K": 260, "widest_gap_cm-1": 104, "branch_groups": [{"branches": 6, "range_cm-1": [0, 139], "kinetic_energy_percent": {"Hg": 50, "Ge": 38, "S": 12}}, {"branches": 3, "range_cm-1": [243, 386], "kinetic_energy_percent": {"S": 77, "Ge": 23}}], "zero_point_energy_meV_per_atom": 25.2, "vibrational_free_energy_meV_per_atom": {"50 K": 21, "100 K": 11, "200 K": -24, "298 K": -69, "600 K": -251, "1000 K": -551}, "vibrational_entropy_J_per_K_mol_atoms": {"50 K": 15.1, "100 K": 25.7, "200 K": 39.6, "298 K": 48.7, "600 K": 65.6, "1000 K": 78.3}, "isochoric_heat_capacity_J_per_K_mol_atoms": {"50 K": 13.0, "100 K": 17.7, "200 K": 22.1, "298 K": 23.5, "600 K": 24.6, "1000 K": 24.8}, "isochoric_specific_heat_at_298_K_J_per_g_K": 0.231, "mean_on_site_force_constant_N_per_m": {"Hg": 9, "Ge": 118, "S": 127}, "rms_displacement_along_one_axis_at_298_K_Å": null, "rms_displacement_along_one_axis_at_0_K_Å": null, "rms_displacement_by_axis_at_298_K_Å": null}, "structure": {"cell": {"a": 3.438, "c": 7.331}, "sites": [["Hg", "1a", 0, 0, 0], ["Ge", "1b", "1/3", "2/3", 0.3986], ["S", "1c", "2/3", "1/3", 0.5833]], "relaxed_in": "r²SCAN+rVV10", "starting_structure": "a calculated one from the Alexandria database"}, "ground_state": {"method": "r²SCAN+rVV10", "program": "dft", "energy_above_hull_meV_per_atom": 83, "magnetic_order": "none"}, "notes_on_the_results": {"notes": ["The zone's boundary is listed only where a wave doubles the cell. The softest mode there has 77% of its kinetic energy on Hg and 16% on Ge, and moves the atoms mostly perpendicular to c. Hg moves furthest.", "A mode at Γ or on the zone's boundary is too soft, beside the calculation's noise, to be sure of its frequency or that it's real, so the displacements are unsettled and may be far off, and the sums at 50 to 200 K are less sure than the rest."]}, "run_times": {"this_property": ["r²SCAN+rVV10 single point, 15 runs (3 atoms): from 19 s (864 k-points) to 49 s (768 k-points) on 4 vCPUs (AMD EPYC), summing to 7.9 min.", "r²SCAN+rVV10 single point, 67 runs: from 12 s (6 atoms, 432 k-points) to 57 s (24 atoms, 96 k-points) on 16 vCPUs (AMD EPYC), summing to 26 min.", "r²SCAN DFPT permittivity and Born charges with their ground state (3 atoms, 243 k-points, 1,944-point k-mesh for the density and further k-points of its own for the field's response): 84 s on 4 vCPUs (AMD EPYC).", "phonopy, phonon spectrum and thermal properties from given force constants, 2 runs (3 atoms): 2 s each on 4 vCPUs (AMD EPYC).", "phonopy, phonon density of states from given force constants (3 atoms): 2 s on 4 vCPUs (Intel Xeon).", "phonopy, phonon dispersion from given force constants (3 atoms): 2 s on 4 vCPUs (Intel Xeon).", "Together these used 7.5 vCPU-hours."]}}